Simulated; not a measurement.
{"property": "migration barrier of a dopant or an impurity", "host": "ZrO2", "host_structure": "tetragonal", "guest": "B", "defect": "interstitial B", "charge": 3, "unpaired_electrons": 0, "choice_of_charge": "A rough first look in r²SCAN tried the charges +3, +1 and −1. This one was taken as the lowest of those over part of the gap. It needn't be the stable one at a given Fermi level.", "definition": "The highest point of the lowest path that was found on which the guest can travel without end in at least one direction, counted from the defect's lowest form (a form is a relaxed local minimum), at a fixed charge and spin. As for diffusion in equilibrium, the path needn't pass through that form, though a guest that starts there has to get out of it first. The guest may take a host atom's site while that atom stays beside it (within 3.3 Å for the lowest form, unless the path has a lower one, and about 4.7 Å on the way, or 0.3 Å more in the larger cell). It leaves out the energy to form the defect, and any trapping at others.", "method": "Plane-wave PAW DFT in our DFT code, on the host's r²SCAN lattice, with the supercell fixed and all atoms free. Forms were relaxed from many starts and joined by climbing-image elastic bands, in r²SCAN at 420 eV, in 96 sites with one mean-value k-point. The search then went on from its low forms and hops in 216 sites with the Γ point. In all it took 139 relaxations and 107 bands in r²SCAN. r²SCAN's barrier is from single points on the deciding structures, at 520 eV with one mean-value k-point. HSE06's adds to each of those the change from r²SCAN to HSE06 in the 96-site cell, where both relaxed the forms and the bands. HSE06 had no search of its own. The barrier has no spin polarisation. Single points at 420 eV, with the searches' k-points, then tested the lowest form and the highest saddle against r²SCAN's triplet and, if that lay under 2.5 eV above, against a start with opposite spins. Warnings about magnetism can come from those. A charged cell has a uniform background, and no correction, which would nearly cancel in a barrier. There is no zero-point, thermal, spin–orbit or added dispersion term.", "known_errors": "Against measured barriers of interstitials, r²SCAN missed 13 in covalent semiconductors, mostly silicon, by 0.11 eV on average (at worst 0.75 too low); 5 of H, Li and He in TiO₂, SnO₂ and In₂O₃ by 0.42 eV on average (at worst 1.15 too low); and 10 loosely measured ones, most in nitrides, by 0.43 eV on average (at worst 1.15 too low). HSE06 did about as well. None was of a halogen or in HfO₂, ZrO₂ or Al₂O₃, and a measured barrier can include trapping or be along a harder direction. The search can miss a lower form or path. A second one, with other random starts and twice the effort, moved 3 of 97 barriers by over 0.1 eV. VASP, on the same structures, came within 0.02 eV of 18 r²SCAN barriers of closed-shell defects in hosts with a gap, on average, and 0.11 at worst.", "doubts": ["Some of these results are doubtful; see the notes after them."], "migration_barrier_eV": {"r2SCAN": 1.14, "HSE06": 1.13}, "r2SCAN_barrier_is_for_travel": "within the (0 0 1) plane", "directions": {"about": "These are r²SCAN's as relaxed, and those by extent count from form A. Directions and planes are in the conventional cell, and stand for their equivalents, which together may span more dimensions than one path does. All but the lowest had a lighter search, and so are upper bounds.", "r2SCAN_barriers_by_extent_of_travel_eV": {"within the (0 0 1) plane": 1.14, "in all three dimensions": 1.94}}, "path": {"about": "Structures and energies here are r²SCAN's as relaxed, before the final single points, and energies count from form A. A letter stands for all of a form's copies by symmetry, and a hop may be taken either way. Up to five of the lowest forms are listed, with those on the path. Other atoms than those named may lie well off their sites.", "forms": {"A": {"r2SCAN_energy_eV": 0.0, "is": "B between the sites. Nearest to the guest are 4 O at 1.48 Å."}, "B": {"r2SCAN_energy_eV": 0.07, "is": "B between the sites. Nearest to the guest are 4 O at 1.45 to 1.48 Å."}, "C": {"r2SCAN_energy_eV": 0.64, "is": "B between the sites. Nearest to the guest are 3 O at 1.36 to 1.37 Å."}, "D": {"r2SCAN_energy_eV": 1.02, "is": "B 0.7 Å from a site of O, with a displaced O atom 1.4 Å from it. Nearest to the guest are 4 O at 1.40 to 1.51 Å."}, "E": {"r2SCAN_energy_eV": 1.45, "is": "B 0.7 Å from a site of O, with a displaced O atom 1.3 Å from it. Nearest to the guest are 3 O at 1.34 to 1.37 Å."}}, "hops": [{"hop": 1, "between": ["B", "A"], "largest_moves": "B by 1.0 Å", "r2SCAN_energies_along_it_eV": [0.07, 0.21, 0.6, 0.2, 0.0]}, {"hop": 2, "between": ["C", "B"], "largest_moves": "O by 0.8 Å and B by 0.4 Å", "r2SCAN_energies_along_it_eV": [0.64, 0.69, 0.4, 0.11, 0.07]}, {"hop": 3, "between": ["C", "D"], "largest_moves": "B by 0.7 Å and O by 0.7 Å", "r2SCAN_energies_along_it_eV": [0.64, 0.69, 0.86, 1.14, 1.02], "is_the_highest": true}], "a_sequence_of_hops_that_repeats": [1, 2, 3, 3, 2, 1], "at_the_highest_saddle": "Nearest to the guest are 3 O at 1.37 to 1.43 Å and 1 O at 1.86 Å."}, "r2SCAN_as_relaxed_by_sites_in_the_supercell_eV": {"96": 1.3, "216": 1.15, "96, for the larger cell's form and saddle": 1.3}, "structures": {"about": "The cells are the host's r²SCAN ones. The atoms are those within 4.5 Å of the guest, in Å from it, as r²SCAN relaxed them. The saddle needn't lie beside the lowest form.", "space_group": "P4_2/nmc (137)", "conventional_cell_ang": [[3.601, 0.0, 0.0], [0.0, 3.601, 0.0], [0.0, 0.0, 5.227]], "supercell_ang": [[10.803, 0.0, 10.454], [0.0, 10.803, 10.454], [-10.803, 0.0, 10.454]], "lowest_form": ["B 0.00 0.00 0.00", "O -0.07 -1.25 0.80", "O 1.25 -0.07 -0.80", "O 0.07 1.25 0.80", "O -1.25 0.07 -0.80", "O -1.92 0.22 1.70", "O -0.22 -1.92 -1.70", "O 0.22 1.92 -1.70", "O 1.92 -0.22 1.70", "Zr 0.00 0.00 2.71", "Zr 0.00 0.00 -2.71", "Zr 1.97 -1.89 0.10", "Zr -1.89 -1.97 -0.10", "Zr 1.89 1.97 -0.10", "Zr -1.97 1.89 0.10", "O 1.86 -0.02 -3.58", "O -0.02 -1.86 3.58", "O 0.02 1.86 3.58", "O -1.86 0.02 -3.58", "O -3.40 -1.69 -1.59", "O 3.39 1.70 -1.59", "O -1.70 3.40 1.59", "O 1.70 -3.40 1.59", "O 3.42 -1.70 -1.53", "O -1.70 -3.42 1.53", "O 1.70 3.42 1.53", "O -3.42 1.70 -1.53", "O 3.63 1.81 1.03", "O 1.81 -3.63 -1.03", "O -3.63 -1.81 1.03", "O -1.81 3.63 -1.03", "O -1.94 -3.75 -1.06", "O -3.75 1.94 1.06", "O 1.94 3.75 -1.06", "O 3.75 -1.94 1.06"], "highest_saddle": ["B 0.00 0.00 0.00", "O 0.16 0.95 0.98", "O 0.14 0.34 -1.36", "O -1.06 -0.92 0.24", "O 1.54 -1.03 0.18", "Zr 0.22 -1.96 -1.19", "Zr 0.18 2.43 -0.87", "Zr -1.74 0.31 1.95", "Zr 2.05 0.27 1.87", "O -1.71 2.38 0.12", "O 2.05 2.39 0.11", "O -1.45 -1.62 -2.40", "O 0.13 -3.32 0.56", "O 0.13 0.29 3.39", "O 1.82 -1.59 -2.45", "O -3.39 0.24 0.72", "O -1.48 2.14 -2.48", "O -1.64 -1.55 2.81", "O 1.91 -1.54 2.81", "O 1.80 2.14 -2.48", "O -3.22 0.30 -1.89", "O 3.73 0.28 0.71", "Zr -1.69 0.31 -3.47", "Zr -3.50 -1.50 -0.91", "O -1.68 2.17 2.81", "O 1.99 2.14 2.78", "O 3.58 0.31 -1.91", "Zr 2.05 0.32 -3.50", "O 0.16 4.02 0.68", "Zr 3.74 -1.48 -0.88", "Zr -3.44 2.11 -0.90", "Zr -1.60 -3.41 1.84", "O 0.23 -3.70 -2.10", "Zr 1.89 -3.38 1.81", "O 0.17 0.19 -4.30", "O -3.22 -2.92 0.72", "Zr 3.77 2.11 -0.90"]}, "notes_on_the_results": {"doubts": ["With this defect the whole of the smaller supercell can distort from the tetragonal structure, and fall in r²SCAN by 0.2 eV. The barrier is for a host that doesn't, and since the search sets aside any path on which it does, a lower one is likelier than usual."]}, "warnings_in_any_run_including_those_set_aside": {"cutoff_below_recommended": "The cutoff of 420 eV is below the recommended 500 eV.", "lost_moment": "An atom or the cell lost its initial magnetic moment.", "changed_spin": "The magnetic moment of an atom or the cell changed by 0.1 Bohr magnetons between two SCF runs.", "neb_end_point": "The first end point has a residual force of 0.215 eV/Å, so the barrier from this end point is underestimated.", "barrier_in_doubt": "The path is highest at an end point, so it has no barrier, to the accuracy of force_tolerance."}, "run_times": ["a first look at one charge, with several r²SCAN relaxations side by side, in our DFT code (97 atoms): 420 s on 16 vCPUs (AMD EPYC).", "a stretch of the search, which is many r²SCAN relaxations and elastic bands, in our DFT code, 3 runs (97 to 217 atoms): 4,160 to 6,182 s each on 16 vCPUs (AMD EPYC).", "r²SCAN single point, in our DFT code, 2 runs (97 atoms): 25 to 30 s each on 16 vCPUs (AMD EPYC).", "r²SCAN single point, at the higher cutoff and on the finer mesh, in our DFT code, 3 runs (217 atoms): 61 to 75 s each on 16 vCPUs (AMD EPYC).", "relaxations in r²SCAN and then in HSE06, in our DFT code, 2 runs (97 atoms): 102 to 104 s each on 16 vCPUs (AMD EPYC).", "elastic bands in r²SCAN and then in HSE06, with their ends' relaxations, in our DFT code (97 atoms): 736 s on 16 vCPUs (AMD EPYC).", "HSE06 single point, in our DFT code (97 atoms): 59 s on 16 vCPUs (AMD EPYC).", "r²SCAN single points that test a closed shell against spin-polarised states, in our DFT code, 3 runs (97 to 217 atoms): 78 to 155 s each on 16 vCPUs (AMD EPYC)."]}